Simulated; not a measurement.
{"formula": "CaLa2C", "space_group": "P-3m1", "property": "surface energy and work function", "of": {"face": "(1 0 -1 1)", "termination": "half a plane of Ca, with La at 0.96 Å beneath it as cut"}, "method": {"name": "r²SCAN on a slab", "program": "dft", "known_error": "In our r²SCAN tests, work functions were 0.2 eV too low on average and up to 0.7 (37 faces of 16 crystals), and five elements' mean surface energies within 21% of measurement; compounds' are untested."}, "notes": ["The surface stress is rough: in our test on one face of a metal, it went from 0.8 to 1.9 N/m with the mesh and the thickness.", "The cut leaves half of one plane on each side, and a face that ends in a whole plane can have very different values.", "The cut breaks 14.7 La–La (3.62 to 3.80 Å), 7.4 Ca–La (4.26 Å), 4.9 Ca–Ca (3.80 Å) and 4.9 La–C (2.62 Å) bonds per nm², for the two new faces together.", "The slab is bare and stoichiometric. A learned potential (PET-OMat) chose its cut and starting positions, from which r²SCAN relaxed it. A reconstruction may have been missed, and no other thickness was tried."], "structure": {"cell": {"a": 3.798, "c": 10.194}, "sites": [["Ca", "1a", 0, 0, 0], ["La", "2d", "1/3", "2/3", 0.3587], ["C", "1b", 0, 0, 0.5]], "relaxed_in": "r²SCAN", "starting_structure": "a calculated one from the Alexandria database", "slab": {"atoms": 40, "thickness_A": 15.7, "surface_cell": {"a": 3.8, "b": 21.42, "gamma": 90.0}}}, "values": {"surface_energy_J_per_m2": 0.66, "work_function_eV": 2.52, "tensile_surface_stress_averaged_over_directions_N_per_m": 0.6, "outer_atoms_move_out_from_slab_middle_A": {"Ca": -0.07}}, "ground_state": {"method": "r²SCAN", "program": "dft", "energy_above_hull_meV_per_atom": 25, "magnetic_order": "none"}, "notes_on_the_results": {"notes": ["Another cut of this face gives 0.67 J/m², as the mean of its two sides."]}, "run_times": {"this_property": ["The learned potential PET-OMat, first guess at the structure, which DFT may not use (4 atoms): 8 s on 4 vCPUs (Intel Xeon).", "The learned potential PET-OMat, screening and relaxations of candidate slabs, 3 runs (at most 112 atoms): from 21 s (1 face) to 99 s (13 faces) on 16 vCPUs (AMD EPYC), summing to 2.8 min.", "r²SCAN relaxation in a fixed cell, 2 runs (cell with vacuum): 35 s (8 atoms, 100 k-points, 4 steps) and 7.9 min (20 atoms, 40 k-points, 6 steps) on 4 vCPUs.", "r²SCAN single point, 4 runs: from 12 s (4 atoms, 1,575 k-points) to 6.3 min (20 atoms, 90 k-points, cell with vacuum) on 4 vCPUs, summing to 9.9 min.", "r²SCAN relaxation in a fixed cell, 2 runs (cell with vacuum): 69 s (20 atoms, 40 k-points, 5 steps) and 2.5 min (40 atoms, 20 k-points, 6 steps) on 16 vCPUs.", "r²SCAN single point, 3 runs: from 48 s (20 atoms, 75 k-points, cell with vacuum) to 2.0 min (40 atoms, 45 k-points, cell with vacuum) on 16 vCPUs, summing to 3.9 min.", "r²SCAN single point (4 atoms, 1,575 k-points): 87 s on 4 vCPUs (Intel Xeon).", "Together these used 4.1 vCPU-hours.", "These runs were for 4 cuts of its faces together."]}}